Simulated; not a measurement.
{"reaction": "AsMe3 + NH3 → AsMe2(NH2) + CH4", "what": "Exchange of Me in trimethylarsine with NH3, in the gas", "ligands": {"Me": "methyl", "NH2": "amido"}, "about": "Each species is calculated as one uncharged molecule in vacuum, in its lowest form found, whatever its form in a real solid, liquid or vapour. Molecules are chosen to fill series, and some have never been made.", "series": ["Exchange of Me in MMe3 with NH3, in the gas", "Exchange of X in AsX3 with NH3, in the gas", "Exchange of Me in AsMe3 with a co-reactant, in the gas"], "method": {"program": "The DFT code, in Gaussian basis sets, with all electrons and scalar relativity (X2C).", "structures": "Shapes, conformers and spins were searched with the learned potential OrbMol-v2. The lowest few of each spin were then relaxed in PBE0-D3(BJ), which also gave the harmonic vibrations. That used x2c-TZVPPall on C and H, and the energies' basis on other atoms.", "energies": "Single points on those structures, each with a search for lower electronic states, in x2c-TZVPPall (quadruple zeta from K on) with added diffuse functions, and with no counterpoise correction. Open shells are unrestricted, and so is a singlet where that lowers it. Each species has the spin that is lowest in ωB97M-V, which is the main method. ωB97M(2) is a double hybrid.", "CCSD(T)": "On restricted Hartree–Fock orbitals, in x2c-TZVPPall, plus MP2's change on going to x2c-QZVPPall with added diffuse functions. Hf to Hg instead have cc-pwCVTZ-PP and cc-pwCVQZ-PP, with core potentials. The valence is correlated, with any shells just under it, and the rest is frozen. It isn't extrapolated to a complete basis.", "thermal_terms": "An ideal gas at 1 bar, of rigid rotors with PBE0-D3(BJ)'s unscaled harmonic vibrations. The entropy of modes under about 100 cm⁻¹ is damped by Grimme's formula. Only one conformer counts, so entropies and free energies of floppy molecules are rough. All the methods share these terms, and the spin–orbit shift.", "charges_and_bond_orders": "Intrinsic charges and spin populations come from the DFT code's own form of intrinsic atomic orbitals, and bond orders are Wiberg–Mayer indices in similar orbitals.", "spin_orbit_coupling": "Only degenerate radicals' first-order lowering is counted, from their PBE0 orbitals, or for a free atom from the DFT code's built-in PBE atom."}, "check_against_measurements": "This reaction counts as unchecked, as the check had too few cases like it. On 30 measured exchange enthalpies (nearly all the mean, per ligand, of replacing all of a centre's halides, methyls or hydrides with HF or water), ωB97M-V is off by a mean of 5 kJ/mol (11%), and passes the marks that were set beforehand.", "check_of_the_search": "Of 139 random reactions that were searched again, with 2.5 times the effort and other random starts, 0 of 263 species and 2 of 32 saddles came out over 4 kJ/mol lower. The largest fall in a barrier was 41 kJ/mol (13%). The reaction enthalpies moved by a mean of 0.1 kJ/mol (0.04%). That leaves out 1 whose repeat hadn't ended.", "products_less_reactants": {"enthalpy_at_298_K_kJ_per_mol": {"ωB97M-V": -8.1, "PBE0-D3(BJ)": -5.4, "r²SCAN-D4": -9.1, "ωB97M(2)": -8.4, "CCSD(T)": -5.5}, "agreement": "The 5 values agree on its sign. They span 4 kJ/mol, or 47% of ωB97M-V's.", "its_parts_kJ_per_mol": {"ωB97M-V electronic energy": -6.1, "spin–orbit shift": 0.0, "PBE0-D3(BJ) zero-point energy": -1.7, "heating to 298 K": -0.3}, "PBE0-D3(BJ)_entropy_at_298_K_J_per_mol_K": 5, "ωB97M-V_Gibbs_energy_at_1_bar_kJ_per_mol": {"298 K": -10, "500 K": -11, "700 K": -12}, "D3(BJ)_dispersion's_part_of_PBE0's_value_kJ_per_mol": 1.3}, "barrier": {"path": "One step, in the reactant's spin, in which one molecule of the co-reactant binds to the centre, and passes a hydrogen to the leaving ligand's donor atom. No other mechanism was searched, and one may be faster. Any complex of the two reactants isn't calculated here. Where a Lewis acid meets a base such as NH3 or H2O, the barrier from their complex can be higher by 100 kJ/mol or more.", "search": "It's the lowest found in 16 tries with the learned potential OrbMol-v2, refined in PBE0-D3(BJ). Only the potential's own saddle, which lies close by, was followed downhill to both sides.", "check_against_measurements": "This kind of step is unchecked, as the check had no such case. A check on 9 measured activation energies (of β-hydride elimination from alkyls of B, Al and Ga, and of the decay of SiH4, Si2H6 and GeH4) missed its marks, as only 5 gave a saddle in PBE0. With ωB97M-V added for such saddles, 9 of the same cases give one, and ωB97M-V is off by a mean of 10 kJ/mol (6.3%), and most on Si2H6, whose saddle lies under its products. Its changes between like molecules are 83% off, and too few are clear for a verdict.", "from_the_separate_reactants_to_the_saddle_without_tunnelling": {"enthalpy_at_298_K_kJ_per_mol": {"ωB97M-V": 255.9, "PBE0-D3(BJ)": 242.9, "r²SCAN-D4": 239.8, "ωB97M(2)": 261.9, "CCSD(T)": 263.4}, "agreement": "The 5 values agree on its sign. They span 24 kJ/mol, or 9% of ωB97M-V's.", "its_parts_kJ_per_mol": {"ωB97M-V electronic energy": 263.4, "spin–orbit shift": 0.0, "PBE0-D3(BJ) zero-point energy": -4.0, "heating to 298 K": -3.5}, "PBE0-D3(BJ)_entropy_at_298_K_J_per_mol_K": -133, "ωB97M-V_Gibbs_energy_at_1_bar_kJ_per_mol": {"298 K": 296, "500 K": 323, "700 K": 349}, "D3(BJ)_dispersion's_part_of_PBE0's_value_kJ_per_mol": -9.5}, "saddle_in_PBE0-D3(BJ)": {"imaginary_wavenumber_cm⁻¹": 404, "breaking": [{"bond": "N–H", "length_Å": 1.069, "order": 0.69}, {"bond": "As–C", "length_Å": 2.547, "order": 0.38}], "forming": [{"bond": "C–H", "length_Å": 1.804, "order": 0.15}, {"bond": "As–N", "length_Å": 2.048, "order": 0.58}], "moving_hydrogen's_intrinsic_charge_e": 0.33, "centre's_intrinsic_charge_e": 0.72, "atoms_Å": "As 0.000 0.000 0.000; C -2.077 -1.280 0.734; H -2.671 -0.433 0.379; H -2.192 -1.312 1.825; H -2.541 -2.187 0.320; C -0.646 -0.331 -1.814; H -1.732 -0.301 -1.822; H -0.229 0.434 -2.472; H -0.314 -1.308 -2.169; C 1.914 0.267 -0.645; H 1.951 1.265 -1.089; H 2.250 -0.453 -1.395; H 2.607 0.254 0.200; N 0.572 -1.904 0.490; H -0.468 -2.091 0.649; H 1.130 -1.961 1.335; H 1.010 -2.438 -0.252"}}, "rates": {"method": "Transition-state theory for this one path, with no tunnelling or recrossing, for a free precursor molecule in 100 Pa of the co-reactant. It's capped where the step or its reverse would outrun the collisions of hard spheres 5 Å across. Where the two bind by over about 90 kJ/mol, most of the precursor can be held as their complex, and reacts more slowly than this. It's the forward rate alone, in the high-pressure limit, so a small molecule at a reactor's pressure can be far slower, and a surface far faster. The rates aren't checked against measurements, and an error of 10 kJ/mol changes one 8-fold at 300 °C. The methods share their entropies, whose error can be tenfold too, and isn't in the spread.", "200 °C": {"log10_of_the_rate_per_s": {"ωB97M-V": -25.2, "PBE0-D3(BJ)": -23.8, "r²SCAN-D4": -23.5, "ωB97M(2)": -25.9, "CCSD(T)": -26.1}, "spread_across_methods_in_powers_of_ten": 2.6, "in_ωB97M-V": {"set_by": "the saddle", "ΔH_kJ_per_mol": 257, "log10_of_the_prefactor_of_exp(−ΔH/RT)_per_s": 3.2}}, "300 °C": {"log10_of_the_rate_per_s": {"ωB97M-V": -20.2, "PBE0-D3(BJ)": -19.0, "r²SCAN-D4": -18.8, "ωB97M(2)": -20.8, "CCSD(T)": -20.9}, "spread_across_methods_in_powers_of_ten": 2.1, "in_ωB97M-V": {"set_by": "the saddle", "ΔH_kJ_per_mol": 258, "log10_of_the_prefactor_of_exp(−ΔH/RT)_per_s": 3.3}}, "400 °C": {"log10_of_the_rate_per_s": {"ωB97M-V": -16.7, "PBE0-D3(BJ)": -15.7, "r²SCAN-D4": -15.4, "ωB97M(2)": -17.1, "CCSD(T)": -17.3}, "spread_across_methods_in_powers_of_ten": 1.8, "in_ωB97M-V": {"set_by": "the saddle", "ΔH_kJ_per_mol": 259, "log10_of_the_prefactor_of_exp(−ΔH/RT)_per_s": 3.4}}}, "species": [{"species": "AsMe3", "name": "trimethylarsine", "formula": "C3H9As", "spin": "singlet", "starts_relaxed": {"by the learned potential": 16, "by DFT, until clearly higher": 1}, "in_PBE0-D3(BJ)": {"bonds_to_the_centre": [{"ligand": "Me", "count": 3, "distances_Å": {"As–C": 1.963}, "bond_order": 0.97, "relaxed_force_constant_N_per_m": 248, "ligand's_intrinsic_charge_e": -0.19}], "angles_degrees": {"C–As–C": [97]}, "centre's_charge_e": {"intrinsic": 0.56, "Bader": 0.91}, "dipole_moment_D": 0.94, "highest_filled_level_eV": -6.54, "orbital_gap_eV": 6.38, "zero_point_energy_kJ_per_mol": 290.5, "entropy_at_298_K_J_per_mol_K": 335, "strongest_harmonic_infrared_bands_[cm⁻¹,km/mol]": [[596, 35], [903, 54], [1462, 19], [3050, 48], [3148, 54]], "atoms_Å": "As 0.000 0.000 0.000; C -1.129 -1.606 0.022; H -1.342 -1.947 -0.992; H -2.065 -1.380 0.533; H -0.617 -2.397 0.570; C -1.050 1.008 -1.318; H -1.984 1.333 -0.860; H -0.490 1.891 -1.625; H -1.269 0.396 -2.194; C 1.353 -0.681 -1.249; H 2.005 0.138 -1.554; H 0.884 -1.119 -2.132; H 1.957 -1.436 -0.748"}}, {"species": "NH3", "name": "ammonia", "formula": "H3N", "smiles": "N", "spin": "singlet"}, {"species": "AsMe2(NH2)", "name": "aminodimethylarsine", "formula": "C2H8AsN", "spin": "singlet", "starts_relaxed": {"by the learned potential": 24, "by DFT, until clearly higher": 1}, "in_PBE0-D3(BJ)": {"bonds_to_the_centre": [{"ligand": "Me", "count": 1, "distances_Å": {"As–C": 1.967}, "bond_order": 0.94, "relaxed_force_constant_N_per_m": 237, "ligand's_intrinsic_charge_e": -0.21}, {"ligand": "Me", "count": 1, "distances_Å": {"As–C": 1.955}, "bond_order": 0.96, "relaxed_force_constant_N_per_m": 252, "ligand's_intrinsic_charge_e": -0.19}, {"ligand": "NH2", "count": 1, "distances_Å": {"As–N": 1.856}, "bond_order": 0.93, "relaxed_force_constant_N_per_m": 279, "ligand's_intrinsic_charge_e": -0.31}], "angles_degrees": {"C–As–C": [96], "C–As–N": [96, 101]}, "centre's_charge_e": {"intrinsic": 0.71, "Bader": 1.11}, "dipole_moment_D": 1.44, "highest_filled_level_eV": -6.79, "orbital_gap_eV": 6.55, "zero_point_energy_kJ_per_mol": 262.0, "entropy_at_298_K_J_per_mol_K": 346, "strongest_harmonic_infrared_bands_[cm⁻¹,km/mol]": [[582, 139], [596, 32], [699, 27], [3048, 25], [3143, 23]], "atoms_Å": "As 0.000 0.000 0.000; C -0.951 -0.008 1.721; H -2.032 0.019 1.568; H -0.652 0.868 2.300; H -0.685 -0.904 2.282; C -0.963 1.523 -0.759; H -2.041 1.372 -0.685; H -0.688 2.430 -0.221; H -0.684 1.629 -1.807; N -0.932 -1.305 -0.934; H -1.896 -1.407 -0.640; H -0.478 -2.205 -0.858"}}, {"species": "CH4", "name": "methane", "formula": "CH4", "smiles": "C", "spin": "singlet"}], "run_times": ["search over shapes, conformers and spins, with the learned potential OrbMol-v2, 4 runs (4 to 13 atoms): 11 to 60 s each on 4 vCPUs (AMD EPYC).", "PBE0-D3(BJ) relaxations and vibrations, in the DFT code, 4 runs (4 to 13 atoms): 7 to 127 s each on 4 vCPUs (AMD EPYC).", "single points in four functionals, with PBE0's charges and bond orders, in the DFT code, 4 runs (4 to 13 atoms): 14 to 93 s each on 4 vCPUs (AMD EPYC).", "CCSD(T) in a triple-zeta basis, and MP2 in a quadruple-zeta one, in the DFT code, 3 runs (12 to 17 atoms): 34 to 88 s each on 16 vCPUs (AMD EPYC).", "CCSD(T) in a triple-zeta basis, and MP2 in a quadruple-zeta one, in the DFT code, 2 runs (4 to 5 atoms): 3 to 5 s each on 4 vCPUs (AMD EPYC).", "search for the saddle point, with the learned potential OrbMol-v2 (17 atoms): 228 s on 4 vCPUs (AMD EPYC).", "PBE0-D3(BJ) saddle search and vibrations, in the DFT code (17 atoms): 84 s on 8 vCPUs (AMD EPYC).", "single points in four functionals, with PBE0's charges and bond orders, in the DFT code (17 atoms): 78 s on 8 vCPUs (AMD EPYC)."]}